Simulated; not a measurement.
{"formula": "CaRuSb2", "space_group": "P4/nmm", "property": "plasma frequency and Fermi velocity", "method": {"name": "r²SCAN", "program": "The DFT code and BoltzTraP2 26.3.1", "known_error": "In our tests on 28 metals, its plasma frequencies missed the measured ones by 13% in the median and were mostly too high, most of all in the magnets Fe and FeSn, at 1.7 and 2.6 times the measured."}, "caution": "Some of these results are doubtful; see the notes after them.", "structure": {"origin_choice": 2, "cell": {"a": 4.367, "c": 10.224}, "sites": [["Ca", "2c", 0.25, 0.25, 0.2486], ["Ru", "2a", 0.75, 0.25, 0], ["Sb", "2b", 0.75, 0.25, 0.5], ["Sb", "2c", 0.25, 0.25, 0.863]], "relaxed_in": "r²SCAN", "starting_structure": "a calculated one from the Alexandria database"}, "values": {"plasma_frequency_eV": null, "rms_fermi_velocity_1e5_m_per_s": null, "resistivity_times_mean_free_path_1e-16_ohm_m2": null}, "ground_state": {"method": "r²SCAN", "program": "dft", "energy_above_hull_meV_per_atom": 73, "magnetic_order": "none"}, "notes_on_the_results": {"notes": ["The sums over the Fermi surface are at 300 K, without spin–orbit coupling. The plasma frequency is Drude's, unscreened. All electrons are taken to have one mean free path λ, which isn't calculated. Correlations that make electrons heavier are left out. The figures below failed a check, so they are only a guide, and aren't given as values.", "The plasma frequency is 5.33 eV in the ab plane and 1.73 along c, with a root mean square of 4.46. The root-mean-square velocity is 6.18 × 10⁵ m/s. On their own k-mesh, these sums have 0.49 states per eV and atom at the Fermi level.", "The resistivity times λ is 15.4 × 10⁻¹⁶ Ω m² in the ab plane and 49.0 along c, with a harmonic mean of 19.9.", "These figures aren't quite converged: between the two densest k-meshes that were used, the lowest, the middle and the highest plasma frequency differ by 0.03, 0.29 and 0.29 eV, and their root mean square by 5%.", "These figures fail our check of the slopes at some points, where the interpolated ones are about 10% too shallow."]}, "run_times": {"this_property": ["r²SCAN single point with band energies, 2 runs (8 atoms, 256 k-points): 18 s (bands at 50 k-points) and 19 s (bands at 115 k-points) on 4 vCPUs (AMD EPYC).", "r²SCAN single point with band energies, 19 runs (8 atoms, 256 k-points): from 10 s (bands at 270 k-points) to 52 s (bands at 1,839 k-points) on 16 vCPUs, summing to 8.1 min.", "BoltzTraP2, band interpolation and Boltzmann transport, 5 runs (8 atoms, 7 bands): from 4 s (50 irreducible k-points) to 46 s (1,768 irreducible k-points) on 4 vCPUs (AMD EPYC), summing to 85 s.", "BoltzTraP2, band interpolation and Boltzmann transport, 2 runs (8 atoms, 7 bands): 1.8 min (4,609 irreducible k-points) and 16 min (12,870 irreducible k-points) on 32 vCPUs.", "Together these used 12 vCPU-hours."]}}